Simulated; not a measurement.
{"formula": "Sr3Ca4Mg", "space_group": "P4/mmm", "property": "electric field gradients and quadrupole couplings", "method": {"name": "r²SCAN", "program": "dft", "known_error": "In our tests on 74 crystals, 83 quadrupole couplings of various elements lay typically 10% from the measured ones, and within 25% four times in five, though small ones can be far off."}, "notes": ["The gradients are for atoms at rest. Vzz is the tensor's principal value of largest size. A coupling is the size of eQVzz/h, for the isotope's tabulated quadrupole moment Q (Stone, IAEA, INDC(NDS)-0833, 2021). A site's number counts its element's sites in the structure's order."], "caution": "Some of these results are doubtful; see the notes after them.", "values": {"sites": {"Sr1": {"Vzz_1e21_V_per_m2": -0.41, "asymmetry": 0.0, "isotope": "87Sr", "quadrupole_coupling_size_MHz": 3.06, "highest_NQR_line_MHz": 0.51}, "Sr2": {"Vzz_1e21_V_per_m2": -0.66, "asymmetry": 0.0, "isotope": "87Sr", "quadrupole_coupling_size_MHz": 4.87, "highest_NQR_line_MHz": 0.812}, "Ca1": {"Vzz_1e21_V_per_m2": 0.19, "asymmetry": 0.0, "isotope": "43Ca", "quadrupole_coupling_size_MHz": 0.19, "highest_NQR_line_MHz": 0.041}, "Ca2": {"Vzz_1e21_V_per_m2": 0.44, "asymmetry": 0.0, "isotope": "43Ca", "quadrupole_coupling_size_MHz": 0.439, "highest_NQR_line_MHz": 0.094}, "Mg": {"Vzz_1e21_V_per_m2": 0.09, "asymmetry": 0.0, "Vzz_axis": "along c", "isotope": "25Mg", "quadrupole_coupling_size_MHz": 0.443, "highest_NQR_line_MHz": 0.133}}}, "structure": {"cell": {"a": 4.12, "c": 21.231}, "sites": [["Sr", "1a", 0, 0, 0], ["Sr", "2g", 0, 0, 0.2745], ["Ca", "2h", 0.5, 0.5, 0.1369], ["Ca", "2h", 0.5, 0.5, 0.4111], ["Mg", "1b", 0, 0, 0.5]], "relaxed_in": "r²SCAN", "starting_structure": "a calculated one from the Alexandria database"}, "ground_state": {"method": "r²SCAN", "program": "dft", "energy_above_hull_meV_per_atom": 33, "magnetic_order": "none"}, "notes_on_the_results": {"notes": ["At Sr1, Sr2, Ca1 and Ca2, a coarser mesh of k-points may change the gradient by up to a quarter, or by 0.04 × 10²¹ V/m² where it is small."]}, "run_times": {"this_property": ["r²SCAN single point with electric field gradients (8 atoms, 1,176 k-points): 11 s on 16 vCPUs (AMD EPYC).", "r²SCAN single point with electric field gradients (8 atoms, 484 k-points): 23 s on 4 vCPUs (AMD EPYC).", "Together these used 4.5 vCPU-minutes."]}}